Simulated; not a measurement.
{"film": "borosilicate glass with four B to 15 Si", "guest": "Sn", "method": "Plane-wave PAW DFT in our DFT code, at Γ, in fixed periodic cells with one added atom of the guest. Many starts were proposed by a learned potential, and r²SCAN found every structure here, with a cutoff of 330 eV, coarse grids and a held total spin. Energies are single points at those structures, with a free spin and the program's search for lower electronic states, in r²SCAN, r²SCAN+rVV10 and PBEsol at 570 eV, and in HSE06 and DD-PBE0 at 510 eV. (The cutoffs are smooth, and the program's warnings quote their upper ends, 10% higher.) Another method may prefer another site, spin or path than r²SCAN's. DD-PBE0 is PBE0 with 1/ε∞ of exact exchange, here 0.47. A full shell with a wide gap was tested for a magnetic state only in r²SCAN. There is no spin–orbit coupling, and no thermal or zero-point term. A cell's highest filled and lowest empty Kohn–Sham levels are given where they lie at the guest, shifted for its images, which can put them outside the gap.", "cells": "The film is modelled by 5 periodic cells, with no surface, which were chosen from 12 for a low energy and a wide gap. Each was built from chosen groups, with no dangling bond, by Wooten, Winer and Weaire's bond switching on our own rough springs, at a chosen 2.12 g/cm³, so its chemistry is assumed, and a deposited film has more defects. The learned potential PET-MAD-S 1.6 then relaxed each, with or without a brief anneal, and kept whichever of 40 or more local disturbances lowered it, and r²SCAN+rVV10 relaxed it to zero stress. This record uses 2 of them.", "check_against_measurements": "We found no measured energy of solution or charge level to check these against. Ten ions' bonds in silica, two silicate glasses and As₂Se₃ were a mean of 3.7% from those in X-ray absorption, and mostly too long, which missed our mark of 3%. The measured ions have compensating charges nearby, which these lack, and six are in a glass of another composition.", "known_errors": "Cells scatter by a median 0.14 eV, and in 10 trials another seed's first search moved the stablest energy by a mean of 0.15 eV (each about 6% of a typical one), and at worst by 0.65 eV. In cells four times as large, 9 energies at charge +1 moved by a mean of 0.02 eV (about 1%), 16 at +2 by 0.10 eV (2%), and 10 at higher charges by 0.25 eV (5%), and at worst by 0.53 eV. About a tenth of charged sites have a potential that is centred away from the guest, and can be further off. VASP's r²SCAN, at the same structures, differed from 21 energies of solution by a mean of 0.04 eV (1.5%). A search twice as hard found a site over 0.1 eV lower for 16 of 81 charges, and ended that much higher for 3. Real films have rarer and deeper sites, and other defects, than a few small cells do, and their density may differ.", "film_alone": {"atoms_in_a_cell": {"Si": 30, "B": 8, "O": 72}, "density_g_per_cm3": 2.11, "r²SCAN_permittivity_at_Γ_as_a_median_of_three_cells": {"static": 3.62, "optical": 2.11}, "gap_at_Γ_eV": {"r²SCAN": 6.36, "r²SCAN+rVV10": 6.22, "PBEsol": 5.68, "HSE06": 7.48, "DD-PBE0": 10.54}}, "definitions": "An energy of solution is that of moving one atom from its own crystal (white (β) Sn, relaxed in each semilocal method on a dense mesh), or from the vacuum, to the lowest site found in a cell. Any electrons go to or from the middle of that method's gap. A real contact sets another Fermi level, and each eV higher adds the charge × 1 eV, so a negative energy needn't mean that the metal dissolves. A charge is the whole cell's, and needn't be the guest's oxidation state. Its images are corrected by Kumagai and Oba's scheme. Charges from 0 to +3 were tried. A learned potential relaxed over 100 starts in a cell, in its voids and its bonds, and at each charge r²SCAN relaxed the lowest few and some others. The guest replaces no atom, so a slow reaction with the film could end lower. A charge has values only if r²SCAN leaves no loose electron, hole or spin in the film in at least half of the cells, though the film's own bonds may take up or give a pair of electrons. A level under 0 or over the gap lies in a band. Two of the film's atoms count as bonded up to 0.33 Å over their covalent radii's sum, unless both are Si, Ge, B or P and they share two or more N, O or C neighbours. A bond is listed as broken or made only if their distance also changes by over 0.5 Å, and a metal's contacts with metals, Si or Ge aren't listed.", "stablest_charge_at_mid-gap": {"r²SCAN": "+1", "r²SCAN+rVV10": "+1", "PBEsol": "+1", "HSE06": "+1", "DD-PBE0": "+1"}, "its_mean_energy_of_solution_eV": {"from_its_crystal": {"r²SCAN": 2.13, "r²SCAN+rVV10": 1.96, "PBEsol": 2.35}, "from_the_free_atom": {"r²SCAN": -1.0, "r²SCAN+rVV10": -1.43, "PBEsol": -1.22, "HSE06": -1.04, "DD-PBE0": -1.34}}, "references'_moments_μB": {"the_free_atom": 2.0}, "mean_charge_levels_over_the_valence_edge_eV": {"r²SCAN": {"+2/+1": 2.17, "+1/0": 3.71}, "r²SCAN+rVV10": {"+2/+1": 2.14, "+1/0": 3.71}, "PBEsol": {"+2/+1": 2.13, "+1/0": 3.44}, "HSE06": {"+2/+1": 3.08, "+1/0": 4.6}, "DD-PBE0": {"+2/+1": 4.82, "+1/0": 6.52}}, "methods_agree_on": {"the_stablest_charge": true, "the_sign_from_its_crystal": true, "the_sign_from_the_free_atom": true}, "by_charge": {"0": {"mean_from_its_crystal_eV": {"r²SCAN": 2.66, "r²SCAN+rVV10": 2.56, "PBEsol": 2.95}, "mean_from_the_free_atom_eV": {"r²SCAN": -0.47, "r²SCAN+rVV10": -0.83, "PBEsol": -0.62, "HSE06": -0.19, "DD-PBE0": -0.1}, "r²SCAN_lowest_sites": {"cell 1": {"from_its_crystal_eV": 2.66, "film's_bonds_changed": {"broken": {"Si–O": 1}}, "neighbours_Å": "O 2.02, Si 2.68", "guest's_Bader_charge_e": 1.07, "cell's_moment_μB": 0, "highest_filled_level": {"over_the_film's_valence_edge_eV": 2.48, "share_on_the_guest": 0.39}, "lowest_empty_level": {"over_the_film's_valence_edge_eV": 5.23, "share_on_the_guest": 0.57}, "atoms_within_3.6_Å_of_the_guest_xyz": "O -1.18 0.46 1.58; Si 0.91 2.40 -0.78; O 1.52 -1.34 1.85; B -1.82 1.63 1.70; O 0.14 2.05 -2.23; O -2.08 2.41 0.58; O 0.13 -3.06 1.08; B 1.35 -2.68 1.50; O -0.44 -3.26 -1.45"}, "cell 2": {"from_its_crystal_eV": 2.66, "film's_bonds_changed": "none", "neighbours_Å": "O 2.55", "guest's_Bader_charge_e": 0.1, "cell's_moment_μB": 2.0, "guest's_Hirshfeld_moment_μB": 1.6, "highest_filled_level": {"over_the_film's_valence_edge_eV": 4.1, "share_on_the_guest": 0.77}, "lowest_empty_level": {"over_the_film's_valence_edge_eV": 5.43, "share_on_the_guest": 0.66}, "atoms_within_3.6_Å_of_the_guest_xyz": "O -0.58 -2.47 -0.19; B 0.60 -3.20 -0.41"}}}, "+1": {"mean_from_its_crystal_eV": {"r²SCAN": 2.13, "r²SCAN+rVV10": 1.96, "PBEsol": 2.35}, "mean_from_the_free_atom_eV": {"r²SCAN": -1.0, "r²SCAN+rVV10": -1.43, "PBEsol": -1.22, "HSE06": -1.04, "DD-PBE0": -1.34}, "r²SCAN_lowest_sites": {"cell 1": {"from_its_crystal_eV": 2.17, "charge_correction_in_that_eV": 0.43, "film's_bonds_changed": "none", "neighbours_Å": "O 2.60", "guest's_Bader_charge_e": 0.88, "cell's_moment_μB": 1.0, "guest's_Hirshfeld_moment_μB": 0.82, "highest_filled_level": {"over_the_film's_valence_edge_eV": 2.34, "share_on_the_guest": 0.77}, "lowest_empty_level": {"over_the_film's_valence_edge_eV": 3.94, "share_on_the_guest": 0.62}, "atoms_within_3.6_Å_of_the_guest_xyz": "O 1.10 -2.35 -0.14; O -2.45 -0.98 -0.70; O -2.17 1.46 -0.84; O -0.39 2.91 0.38; O 2.74 1.21 1.15; O 3.12 -1.30 0.51; B 2.47 -2.41 0.07; Si -1.66 2.99 -0.64; Si -3.35 0.35 -0.97; O -1.31 -3.30 -0.32; Si -2.25 -2.47 -1.33"}, "cell 2": {"from_its_crystal_eV": 2.09, "charge_correction_in_that_eV": 0.41, "film's_bonds_changed": "none", "neighbours_Å": "O 2.52, O 2.57, O 2.60", "guest's_Bader_charge_e": 0.89, "cell's_moment_μB": 1.0, "guest's_Hirshfeld_moment_μB": 0.75, "highest_filled_level": {"over_the_film's_valence_edge_eV": 2.8, "share_on_the_guest": 0.69}, "lowest_empty_level": {"over_the_film's_valence_edge_eV": 4.55, "share_on_the_guest": 0.64}, "atoms_within_3.6_Å_of_the_guest_xyz": "O -2.08 -0.20 1.41; O -2.43 0.12 -0.81; O 0.67 -1.26 2.17; B -2.95 0.25 0.45; O 1.73 1.74 -1.87; O 2.73 1.45 0.60; O 0.52 -3.15 0.46; O 1.69 0.75 2.89; B 1.34 -0.52 3.15; B -2.09 -0.24 2.82; Si 2.45 2.50 -0.62; Si 1.12 -2.84 1.90"}}}, "+2": {"mean_from_its_crystal_eV": {"r²SCAN": 3.14, "r²SCAN+rVV10": 2.93, "PBEsol": 3.05}, "mean_from_the_free_atom_eV": {"r²SCAN": 0.01, "r²SCAN+rVV10": -0.46, "PBEsol": -0.51, "HSE06": -0.38, "DD-PBE0": -0.89}, "r²SCAN_lowest_sites": {"cell 1": {"from_its_crystal_eV": 3.48, "charge_correction_in_that_eV": 1.72, "film's_bonds_changed": "none", "neighbours_Å": "O 2.44, O 2.48, O 2.59, O 2.60", "guest's_Bader_charge_e": 1.59, "cell's_moment_μB": 0, "lowest_empty_level": {"over_the_film's_valence_edge_eV": 2.25, "share_on_the_guest": 0.64}, "atoms_within_3.6_Å_of_the_guest_xyz": "O -2.23 -0.71 0.70; O -1.19 -1.80 -1.22; O 1.13 -2.09 1.02; O -1.91 1.69 0.49; O 0.26 2.19 -1.72; O 1.58 0.06 -2.44; Si -2.14 -2.24 0.09; Si -3.18 0.65 0.52; Si 1.72 1.69 -2.32; B 2.49 -2.04 1.42; O -1.21 -3.18 0.99; O 2.94 -0.86 1.87"}, "cell 2": {"from_its_crystal_eV": 2.81, "charge_correction_in_that_eV": 1.69, "film's_bonds_changed": "none", "neighbours_Å": "O 2.31, O 2.35, O 2.51", "guest's_Bader_charge_e": 1.6, "cell's_moment_μB": 0, "lowest_empty_level": {"over_the_film's_valence_edge_eV": 2.74, "share_on_the_guest": 0.58}, "atoms_within_3.6_Å_of_the_guest_xyz": "O -1.91 0.48 1.21; O 0.45 -0.78 2.17; O 0.15 -2.47 0.42; O -2.42 0.41 -1.03; O 1.99 1.93 0.71; B -2.88 0.69 0.21; Si 0.83 -2.40 1.91; O 1.56 2.19 -1.88; B 1.02 -0.05 3.25; O 1.01 -1.28 -2.99; O -0.53 -2.73 -2.02; B -2.27 0.54 2.62; O 1.20 1.27 3.08"}}}}, "charges_with_no_value": {"+3": "In r²SCAN a hole lies in the film, or in a new bond between its anions, in most or all of the cells."}, "run_times": ["the guest's starting places, by geometry alone, 2 runs: 11 to 12 s each on 4 vCPUs (AMD EPYC 9755).", "relaxations with a learned potential, and not DFT, 16 runs (111 atoms): 6 to 27 s each on one shared H100.", "relaxations at each charge, in r²SCAN at the searches' cutoff, in our DFT code, 2 runs (111 atoms): 161 to 182 s each on one H100.", "single points in r²SCAN, then r²SCAN+rVV10, then PBEsol, with the search for lower states, in our DFT code, 8 runs (110 to 111 atoms): 58 to 466 s each on 8 vCPUs (AMD EPYC, AMD EPYC 9755).", "single points in HSE06, then DD-PBE0, with the search for lower states, in our DFT code, 2 runs (110 atoms): 16 to 19 s each on one H200.", "single points in HSE06, then DD-PBE0, with the search for lower states, in our DFT code, 6 runs (111 atoms): 15 to 41 s each on one H100.", "relaxations of the film with the guest taken out, in r²SCAN at the searches' cutoff, in our DFT code, 2 runs (110 atoms): 272 to 434 s each on 4 vCPUs (AMD EPYC 9755).", "single points in r²SCAN, with the search for lower states, in our DFT code (110 atoms): 58 s on 8 vCPUs (AMD EPYC 9755).", "the free atom in r²SCAN, in our DFT code (1 atoms): 185 s on 8 vCPUs (AMD EPYC).", "the free atom in r²SCAN+rVV10, in our DFT code (1 atoms): 380 s on 8 vCPUs (AMD EPYC).", "the free atom in PBEsol, in our DFT code (1 atoms): 100 s on 8 vCPUs (AMD EPYC).", "the free atom in HSE06, in our DFT code (1 atoms): 107 s on 8 vCPUs (AMD EPYC).", "the free atom in DD-PBE0, in our DFT code (1 atoms): 103 s on 8 vCPUs (AMD EPYC).", "the guest's own crystal, relaxed in r²SCAN, in our DFT code (4 atoms): 27 s on 8 vCPUs (AMD EPYC).", "the guest's own crystal, relaxed in r²SCAN+rVV10, in our DFT code (4 atoms): 42 s on 8 vCPUs (AMD EPYC).", "the guest's own crystal, relaxed in PBEsol, in our DFT code (4 atoms): 17 s on 8 vCPUs (AMD EPYC)."]}